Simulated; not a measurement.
{"formula": "Ca2AuGeSi2", "space_group": "Fmmm", "property": "relaxed structure and formation energy", "method": {"name": "r²SCAN", "program": "our DFT code", "known_error": "On alloys and other crystals with few anions or none in our tests, it missed measured formation enthalpies by 0.05 eV per atom and volumes by 1.5% on average. Its competing phases and elements may have used any of our builds. Put on one zero, their energies agreed within 0.13 meV per atom in nine of ten, but about one magnetic run in fifty ended in another state."}, "notes": ["A learned potential took the relaxation's first steps, and DFT finished it. No distortion of lower symmetry was looked for, except any that an order of spins or orbitals brings, so the crystal may be unstable against one.", "The values with spin–orbit coupling rest on a further run, with no atom moved. All the others leave it out. In our tests on six compounds, our DFT code and VASP differed by 0.01 eV per atom on average in the coupling's effect on the formation energy.", "The hull is built from a list of measured and predicted phases of these elements, in the same method. Most of those were relaxed by a learned potential and then loosely by DFT, which in a few left the potential's cell as it was.", "In our tests the cohesive energies of 22 transition metals missed by 0.4 eV per atom on average, and a compound carries its elements' errors in proportion.", "The states at the Fermi level are averaged over about 0.1 eV.", "A label such as Ca1 counts that element's sites, in the structure's order.", "The formation energy is relative to fcc Ca, fcc Au, diamond Ge and diamond Si.", "Our list of phases has no other structure of this formula, so none was compared."], "values": {"formation_energy_eV_per_atom": -0.683, "energy_above_hull_meV_per_atom": 0, "cohesive_energy_eV_per_atom": 4.15, "band_gap_eV": 0.0, "states_at_fermi_level_per_eV_per_atom": 0.12, "unenhanced_sommerfeld_coefficient_mJ_per_K2_per_mol_of_atoms": 0.28, "density_g_per_cm3": 5.19, "volume_Å3_per_atom": 21.65, "magnetic_order": "none", "formation_energy_with_spin_orbit_eV_per_atom": -0.696, "band_gap_with_spin_orbit_eV": 0.0, "states_at_fermi_level_with_spin_orbit_per_eV_per_atom": 0.12, "dimensions_of_bonding": 3, "is_polar": false, "nearest_neighbours_Å": {"Si–Si": 2.31, "Ge–Si": 2.38, "Au–Si": 2.39, "Ca–Ge": 3.18}, "neighbours": {"Ca1": "4 Ge at 3.26 Å, 4 Au at 3.26 Å and 4 Si at 3.27 Å", "Ca2": "2 Ge at 3.18 Å, 8 Si (4 at 3.20 and 4 at 3.24 Å) and 2 Au at 3.20 Å", "Au": "2 Si at 2.39 Å, 1 Ge at 2.51 Å and 6 Ca (2 at 3.20 and 4 at 3.26 Å)", "Ge": "2 Si at 2.38 Å, 1 Au at 2.51 Å and 6 Ca (2 at 3.18 and 4 at 3.26 Å)", "Si": "1 Si at 2.31 Å, 1 Ge at 2.38 Å, 1 Au at 2.39 Å and 6 Ca (2 at 3.20, 2 at 3.24 and 2 at 3.27 Å)"}, "lowest_mixture_of_other_formulas": [{"formula": "Ca2AuSi3", "space_group": "Fmmm", "share_of_atoms": 0.667, "formation_energy_eV_per_atom": -0.688, "structure_is_by_analogy": true}, {"formula": "CaGe2", "space_group": "R-3m", "share_of_atoms": 0.167, "formation_energy_eV_per_atom": -0.56, "structure_is_from": "the Materials Project"}, {"formula": "CaAuGe", "space_group": "Pnma", "share_of_atoms": 0.167, "formation_energy_eV_per_atom": -0.788, "structure_is_from": "the Materials Project"}], "energy_above_that_mixture_meV_per_atom": 0}, "structure": {"cell": {"a": 8.305, "b": 8.708, "c": 14.371}, "sites": [["Ca", "8f", 0.25, 0.25, 0.25], ["Ca", "8h", 0, 0.2476, 0], ["Au", "8i", 0, 0, 0.3378], ["Ge", "8i", 0, 0, 0.1631], ["Si", "16n", 0.2513, 0, 0.4195]], "relaxed_in": "r²SCAN", "before_relaxation": {"source": "a guess, made by putting other elements into a known structure and scaling its cell", "space_group": "Fmmm", "cell": {"a": 8.148, "b": 9.109, "c": 14.108}, "sites": [["Ca", "8f", 0.25, 0.25, 0.25], ["Ca", "8h", 0, 0.2435, 0], ["Au", "8i", 0, 0, 0.3366], ["Ge", "8i", 0, 0, 0.1674], ["Si", "16n", 0.2431, 0, 0.4177]]}}, "notes_on_the_results": {"notes": ["No moments survive from a start with parallel spins.", "Its electrons could fill whole bands, but these overlap the next by at least 1.48 eV."]}, "run_times": {"relaxation_and_ground_state": ["The learned potential PET-MAD, first guess at the structure, which DFT may not use (12 atoms): 12 s on 4 vCPUs (AMD EPYC).", "Our DFT code, r²SCAN single point, 3 runs (12 atoms): from 13 s (32 k-points, spin-polarised) to 18 s (147 k-points, spin-polarised, light settings) on 4 vCPUs (AMD EPYC), summing to 44 s.", "Our DFT code, r²SCAN single point (12 atoms, 360 k-points): 13 s on 16 vCPUs (AMD EPYC).", "Our DFT code, r²SCAN relaxation (12 atoms, 147 k-points, 6 steps): 12 s on 16 vCPUs (AMD EPYC).", "Our DFT code, r²SCAN single point with band energies (12 atoms, 192 k-points, bands at 160 k-points): 20 s on 16 vCPUs (AMD EPYC).", "Our DFT code, r²SCAN single point with density of states (12 atoms, 75 k-points, 600-point k-mesh for the density of states): 13 s on 16 vCPUs (AMD EPYC).", "Our DFT code, r²SCAN+SOC single point with density of states (12 atoms, 75 k-points, 600-point k-mesh for the density of states): 33 s on 16 vCPUs (AMD EPYC).", "Together these used 28 vCPU-minutes."]}}